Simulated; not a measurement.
{"formula": "Mg16Al12Sb", "space_group": "Cm", "property": "Bader charges", "method": {"name": "r²SCAN, with Bader's analysis of the density", "program": "our DFT code", "known_error": "In our tests on over 100 crystals, our DFT code's and VASP's mean charges of an element differed by 0.01 e in the median, and by about 0.3 e at most, in perchlorates, where our DFT code's match a calculation with all the electrons."}, "notes": ["Sites are numbered by element in the order of the structure's list, and are given only where an element's atoms differ by 0.05 e or more.", "A Bader charge is not an oxidation state: in a salt it's usually smaller, and in an alloy it also counts how the atoms share the space.", "Our own script averages the atoms' charges, and gives any maximum of the density on a bond between two like atoms of a non-metal or metalloid to those atoms.", "Electrons between the atoms, as in an electride, count as an atom's unless the density has a maximum there.", "The values leave out spin–orbit coupling."], "values": {"mean_charges_e": {"Mg": 1.38, "Al": -1.66, "Sb": -2.08}, "charges_of_unlike_sites_e": {"Mg1": 1.39, "Mg2": 1.5, "Mg3": 1.35, "Mg4": 1.35, "Mg5": 1.34, "Mg6": 1.41, "Mg7": 1.4, "Mg8": 1.4, "Mg9": 1.35, "Mg10": 1.32, "Al1": -1.69, "Al2": -1.09, "Al3": -1.83, "Al4": -1.92, "Al5": -1.42, "Al6": -1.62, "Al7": -1.79}, "mean_basin_volumes_Å3": {"Mg": 8.3, "Al": 33.7, "Sb": 41.3}}, "structure": {"cell": {"a": 10.5, "b": 14.596, "c": 9.083, "beta": 123.76}, "sites": [["Mg", "2a", 0, 0, 0], ["Mg", "2a", 0, 0, 0.3401], ["Mg", "2a", 0.3111, 0, 0.0502], ["Mg", "2a", 0.3415, 0, 0.6692], ["Mg", "4b", 0.0168, 0.308, 0.6602], ["Mg", "4b", 0.0376, 0.3623, 0.3409], ["Mg", "4b", 0.1997, 0.2018, 0.0227], ["Mg", "4b", 0.3297, 0.3219, 0.3527], ["Mg", "4b", 0.35, 0.3392, 0.7418], ["Mg", "4b", 0.4434, 0.1544, 0.942], ["Al", "2a", 0.6338, 0, 0.1709], ["Al", "2a", 0.8283, 0, 0.5192], ["Al", "4b", 0.0962, 0.094, 0.7084], ["Al", "4b", 0.1828, 0.1868, 0.5234], ["Al", "4b", 0.2318, 0.4047, 0.996], ["Al", "4b", 0.265, 0.0925, 0.3289], ["Al", "4b", 0.4957, 0.3148, 0.1541], ["Sb", "2a", 0.6426, 0, 0.6605]], "relaxed_in": "r²SCAN", "starting_structure": "a calculated one from the Alexandria database"}, "ground_state": {"method": "r²SCAN", "program": "our DFT code", "energy_above_hull_meV_per_atom": 50, "magnetic_order": "none"}, "run_times": {"this_property": ["Our DFT code, r²SCAN single point with Bader charges (29 atoms, 180 k-points): 64 s on 16 vCPUs (Intel Xeon)."]}}